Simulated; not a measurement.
{"property": "binding energies and charge levels of a defect pair", "host": "rhombohedral LaAlO₃", "formula": "LaAlO3", "space_group": "R-3c", "defect": "Hf on a site of Al next to N on a site of O", "symbol": "Hf_Al–N_O", "method": "The defects' values and the gaps are calculated by DFT, and not measured. The main ones are the hybrid HSE06's, with PBE0's and r²SCAN's beside them where those were obtained. The program is the DFT code, a plane-wave PAW code, at 420 eV, with one mean-value k-point in each supercell. In every functional the cell is held at r²SCAN's lattice, and the host's sites and the distances between them are r²SCAN's. At each charge r²SCAN relaxed many starts in the small cell (sites, bonds made or broken, spins and random moves), and the best of those in the main cell. HSE06 then relaxed the best few at the charges that might be stable, with further starts where a carrier might settle on one atom. PBE0, whose gap is wider, relaxed HSE06's lowest states again. Charged cells have Kumagai and Oba's correction (Phys. Rev. B 89, 195205), by our own code, with the static permittivity. Band edges are the perfect crystal's in the same functional, a hybrid's from a coarse mesh plus r²SCAN's change to a fine one, and they aren't shifted to the measured gap. A hybrid's band edges have the atoms where its own relaxed perfect supercell has them. As a check of the size, r²SCAN's lowest structures were relaxed again in the large cell. There is no spin–orbit coupling, dispersion term or vibrational energy. Each run's spin is collinear and fixed. Open shells with no net spin were tried only on dangling bonds in a covalent crystal, or where some moments had turned over by themselves. Holes on separate anions were mostly tried only with parallel spins, so their net spin is undecided.", "known_error": "Against 60 measured levels of pairs, most of them in Si and none a deep one in an oxide, this method's HSE06 missed by 0.09 eV on average and by at most 0.42, so close levels or spins may be in the wrong order, and 14 of the 60 came out metastable or at or beyond a band's edge. Against 18 measured binding energies HSE06 missed by 0.21 eV on average and by at most 0.74, nearly always binding too strongly. Other functionals' values weren't checked against measurements. Levels in wide-gap oxides and nitrides are probably less sure, since they move with the share of exact exchange. The large cell moved about 95% of r²SCAN's levels and bindings by 0.09 eV or less, though it tends to move a layered host's further. Searching 61 defects again, with three times the random moves, found a lower state in HSE06 for 5 of them, by 0.2 to 0.5 eV, and at 7 of 183 stable charges.", "definitions": "The two parts are nearest neighbours of their kinds of site, except where an atom has left its site and joins them, and an interstitial lies beside its partner or on an atom beside it. A binding energy is the separate parts' energy less the pair's, so it's positive where they attract. At a fixed charge the parts share it in the cheapest way that their counted states allow, which may leave a hole (h⁺) or an electron (e⁻) to the crystal. At a given Fermi level each has its own stable charge, and electrons come and go at that level. A neutral defect is the lowest of its neutral state and its charged ones with their carriers given to the crystal, at the band's edge or self-trapped. Each charge has the lowest sites, shape and spin that were found for it, so a level may join states on unlike sites. Levels are thermodynamic. Stable charges, structures and unlabelled values are HSE06's. A level at or just beyond an edge is of a localised state, and may lie inside the real gap, above all where HSE06's is too narrow. Another functional's values are for the same charges, from its own valence band, and may lie outside its own gap. They're left out where no such state was obtained in it, or its lowest isn't counted. A state isn't counted if a carrier has over 30% of its weight spread on the far half of the atoms, so shallow, hydrogen-like levels are missing, and such a donor or acceptor shows as charged across the gap. Nor is one in which the host breaks down at an extreme charge, by joining its anions with more holes than the parts bring or by further atoms leaving their sites, though most that have a milder charge's shape do count, as do most pairs with v_O at +2. Such states weren't searched in full. Where a note says that a state is so much lower as another defect, with its parts further apart or in a distorted cell, that is before any charge correction. A state's energy is its cell's less the perfect cell's, with its electrons exchanged at the valence band's top and no reservoir for its atoms. Its nearest atoms are in Å from its middle. An atom's moment is the spin in its share of the cell, which can be a neighbour's dangling bond's. A small v is a vacancy.", "notes_with_values_in_HSE06_unless_they_name_another_method": ["Some of these results are doubtful; see the notes after them."], "band_gap_eV": {"HSE06": 5.46, "PBE0": 6.2, "r2SCAN": 4.4}, "binding_energies": {"at_fixed_charge": [{"reaction": "Hf_Al(+1) + N_O(+4) → Hf_Al–N_O(+5)", "binding_eV": {"HSE06": -0.89, "PBE0": -0.89, "r2SCAN": -1.08}}, {"reaction": "Hf_Al(+1) + N_O(+3) → Hf_Al–N_O(+4)", "binding_eV": {"HSE06": -0.63, "PBE0": -0.63, "r2SCAN": -0.58, "r2SCAN_in_the_large_cell": -0.46}}, {"reaction": "Hf_Al(+1) + N_O(+1) → Hf_Al–N_O(+2)", "binding_eV": {"HSE06": 0.02, "PBE0": 0.02, "r2SCAN": -0.3, "r2SCAN_in_the_large_cell": -0.25}}, {"reaction": "Hf_Al(+1) + N_O(-1) → Hf_Al–N_O(0)", "binding_eV": {"HSE06": 0.44, "PBE0": 0.44, "r2SCAN": 0.45, "r2SCAN_in_the_large_cell": 0.43}}], "by_fermi_level_in_HSE06": [{"fermi_level": "the valence band's top", "reaction": "Hf_Al(+1) + N_O(+4) → Hf_Al–N_O(+5)", "binding_eV": {"HSE06": -0.89}}, {"fermi_level": "mid-gap", "reaction": "Hf_Al(+1) + N_O(-1) → Hf_Al–N_O(0)", "binding_eV": {"HSE06": 0.44}}, {"fermi_level": "the conduction band's bottom", "reaction": "Hf_Al(+1) + N_O(-1) → Hf_Al–N_O(0)", "binding_eV": {"HSE06": 0.44}}], "between_neutral_defects_in_HSE06": {"binding_eV": {"HSE06": 3.96}, "with_their_carriers_in_the_crystal": ["Hf_Al(+1)"]}, "further_apart_in_r2SCAN": {"charge": 0, "about": "Some pairings beyond nearest neighbours, on the nearest pair's kinds of site, each relaxed once at its spin, with no search. A negative energy means that it's bound more strongly.", "pairings": [{"sites_apart_Å": 4.14, "energy_above_the_nearest_pair_eV": {"r2SCAN": 0.31}}, {"sites_apart_Å": 4.34, "energy_above_the_nearest_pair_eV": {"r2SCAN": 0.34}}, {"sites_apart_Å": 4.35, "energy_above_the_nearest_pair_eV": {"r2SCAN": 0.34}}]}}, "stable_charges_in_HSE06": [5, 4, 2, 0], "charge_transition_levels": [{"transition": "(+5/+4)", "above_valence_band_eV": {"HSE06": 0.24, "PBE0": 0.61, "r2SCAN": -0.45, "r2SCAN_in_the_large_cell": -0.47}, "below_conduction_band_in_HSE06_eV": 5.23}, {"transition": "(+4/+2)", "above_valence_band_eV": {"HSE06": 1.04, "PBE0": 1.42, "r2SCAN": 0.17, "r2SCAN_in_the_large_cell": 0.26}, "below_conduction_band_in_HSE06_eV": 4.42}, {"transition": "(+2/0)", "above_valence_band_eV": {"HSE06": 1.39, "PBE0": 1.78, "r2SCAN": 0.57, "r2SCAN_in_the_large_cell": 0.61}, "below_conduction_band_in_HSE06_eV": 4.07}], "levels_of_metastable_charges_between": [{"transition": "(+4/+3)", "above_valence_band_eV": {"HSE06": 1.13, "r2SCAN": 0.14}, "below_conduction_band_in_HSE06_eV": 4.33}, {"transition": "(+3/+2)", "above_valence_band_eV": {"HSE06": 0.95, "r2SCAN": 0.2}, "below_conduction_band_in_HSE06_eV": 4.51}, {"transition": "(+2/+1)", "above_valence_band_eV": {"HSE06": 1.43, "PBE0": 1.81, "r2SCAN": 0.45, "r2SCAN_in_the_large_cell": 0.49}, "below_conduction_band_in_HSE06_eV": 4.03}, {"transition": "(+1/0)", "above_valence_band_eV": {"HSE06": 1.36, "PBE0": 1.75, "r2SCAN": 0.69, "r2SCAN_in_the_large_cell": 0.72}, "below_conduction_band_in_HSE06_eV": 4.11}], "parts_alone": {"Hf_Al": {"stable_charges_in_HSE06": [1], "charge_transition_levels": []}, "N_O": {"stable_charges_in_HSE06": [4, 3, 0, -1], "charge_transition_levels": [{"transition": "(+4/+3)", "above_valence_band_eV": {"HSE06": 0.5, "PBE0": 0.88, "r2SCAN": 0.05}, "below_conduction_band_in_HSE06_eV": 4.97}, {"transition": "(+3/0)", "above_valence_band_eV": {"HSE06": 1.33, "PBE0": 1.71, "r2SCAN": 0.42, "r2SCAN_in_the_large_cell": 0.46}, "below_conduction_band_in_HSE06_eV": 4.13}, {"transition": "(0/-1)", "above_valence_band_eV": {"HSE06": 1.95, "PBE0": 2.34, "r2SCAN": 1.26, "r2SCAN_in_the_large_cell": 1.26}, "below_conduction_band_in_HSE06_eV": 3.52}], "levels_of_metastable_charges_between": [{"transition": "(+3/+2)", "above_valence_band_eV": {"HSE06": 1.35, "PBE0": 1.72, "r2SCAN": 0.37, "r2SCAN_in_the_large_cell": 0.42}, "below_conduction_band_in_HSE06_eV": 4.12}, {"transition": "(+2/+1)", "above_valence_band_eV": {"HSE06": 1.39, "PBE0": 1.76, "r2SCAN": 0.25, "r2SCAN_in_the_large_cell": 0.31}, "below_conduction_band_in_HSE06_eV": 4.08}, {"transition": "(+1/0)", "above_valence_band_eV": {"HSE06": 1.26, "PBE0": 1.64, "r2SCAN": 0.63, "r2SCAN_in_the_large_cell": 0.63}, "below_conduction_band_in_HSE06_eV": 4.21}]}}, "states": [{"method": "HSE06", "charge": 5, "stable_for_fermi_levels_eV": [0.0, 0.24], "net_spin_μB": 1, "structure": "One Hf lies on a 6-fold site of Al, with 5 O at 1.93 to 2.01 Å and 1 N at 2.53 Å. One N lies 0.98 Å from a 6-fold site of O, with 2 O at 1.34 to 1.35 Å, 1 Al at 1.99 Å, 3 La at 2.52 to 3.21 Å and 1 Hf at 2.53 Å. Those two atoms are 2.53 Å apart. Of the host's other atoms, these have drawn apart: O–Al from 1.90 to 2.66 Å and O–Al from 1.90 to 2.50 Å. Its largest moments, in μB, are 0.48 on N, 0.21 on O and 0.17 on O.", "energy_eV": {"HSE06": -15004.192}, "of_which_Kumagai_Oba_correction_eV": 2.62, "nearest_atoms": ["Hf 0.69 0.73 -0.77", "N -0.69 -0.73 0.77", "O -0.54 -1.05 2.06", "O -1.49 -1.69 0.26", "O 2.05 1.40 -1.97", "Al -2.51 -0.59 1.57", "O 1.99 -0.23 0.38", "O 0.35 -0.92 -1.84", "O 0.77 2.31 0.47", "O -0.88 1.62 -1.67", "La 0.94 -2.59 0.27", "O -2.29 0.84 2.50", "O -3.46 -0.08 0.23", "La 0.79 0.98 2.71", "La -2.18 -0.75 -2.06", "O -3.30 -1.80 2.46", "La 3.44 -0.84 -1.92", "La 3.44 2.37 0.36", "La 0.65 0.78 -4.18", "La 0.64 3.98 -1.88", "O 2.08 -1.74 2.53"], "next_state_found": {"method": "HSE06", "higher_by_eV": {"HSE06": 0.06}, "net_spin_μB": 1, "structure": "One Hf lies on a 6-fold site of Al, with 5 O at 1.93 to 2.01 Å and 1 N at 2.52 Å. One N lies 0.83 Å from a 6-fold site of O, with 2 O at 1.34 to 1.35 Å, 1 Al at 1.99 Å, 3 La at 2.51 to 3.20 Å and 1 Hf at 2.52 Å. Those two atoms are 2.52 Å apart. Of the host's other atoms, these have drawn apart: O–Al from 1.90 to 2.65 Å, O–La from 2.52 to 3.35 Å and O–Al from 1.90 to 2.52 Å. Its largest moments, in μB, are 0.48 on N, 0.21 on O and 0.18 on O."}}, {"method": "HSE06", "charge": 4, "stable_for_fermi_levels_eV": [0.24, 1.04], "net_spin_μB": 0, "structure": "One Hf lies on a 6-fold site of Al, with 6 O at 1.96 to 2.16 Å. One N lies between the sites, with 2 O at 1.45 to 1.47 Å, 1 Al at 1.85 Å and 2 La at 2.44 to 2.74 Å. A 6-fold site of O is empty, 4.17 Å from the Hf and 1.09 Å from the N. Those two atoms are 3.25 Å apart. Of the host's other atoms, these have drawn apart: O–Al from 1.90 to 2.57 Å.", "energy_eV": {"HSE06": -15003.955}, "of_which_Kumagai_Oba_correction_eV": 1.855, "nearest_atoms": ["Hf 0.90 1.35 -1.85", "N -0.49 -0.53 0.40", "O -1.27 -1.47 -0.38", "O -0.57 0.68 -0.43", "Al -2.26 -0.01 0.49", "O 2.32 1.96 -3.06", "O 2.20 0.35 -0.70", "O -0.58 2.29 -2.82", "O 0.57 -0.31 -2.93", "O 1.11 2.99 -0.69", "Al 0.98 -1.83 2.61", "La 1.07 -1.95 -0.83", "O -0.61 -2.28 3.50", "O 0.94 -0.18 3.50", "O 0.64 -3.21 1.40", "La 0.96 1.48 1.58", "O 2.27 -1.14 1.47", "O -3.13 -1.16 1.46", "O -2.19 1.39 1.54", "La -1.89 -0.15 3.74", "La -1.86 -3.37 1.49", "O -3.30 0.41 -0.83", "La 3.64 -0.25 -2.99", "La 3.65 2.96 -0.72", "La 0.85 1.36 -5.24", "La 0.84 4.56 -2.95"], "next_state_found": {"method": "HSE06", "higher_by_eV": {"HSE06": 0.04}, "net_spin_μB": 0, "structure": "One Hf lies on a 6-fold site of Al, with 6 O at 1.96 to 2.16 Å. One N lies between the sites, with 2 O at 1.45 to 1.47 Å, 1 Al at 1.85 Å and 2 La at 2.43 to 2.74 Å. A 6-fold site of O is empty, 4.18 Å from the Hf and 1.06 Å from the N. Those two atoms are 3.24 Å apart. Of the host's other atoms, these have drawn apart: O–Al from 1.90 to 2.57 Å."}}, {"method": "HSE06", "charge": 3, "stable_for_fermi_levels_eV": null, "net_spin_μB": 1, "structure": "One Hf lies on a 6-fold site of Al, with 5 O at 1.96 to 2.02 Å and 1 N at 2.24 Å. One N lies 0.54 Å from a 6-fold site of O, with 1 O at 1.38 Å, 1 Al at 1.90 Å, 1 Hf at 2.24 Å and 3 La at 2.60 to 2.96 Å. Those two atoms are 2.24 Å apart. Of the host's other atoms, these have drawn apart: O–Al from 1.90 to 2.67 Å. Its largest moments, in μB, are 0.65 on N and 0.19 on O.", "energy_eV": {"HSE06": -15002.825}, "of_which_Kumagai_Oba_correction_eV": 1.177}, {"method": "HSE06", "charge": 2, "stable_for_fermi_levels_eV": [1.04, 1.39], "net_spin_μB": 0, "structure": "One Hf lies on a 6-fold site of Al, with 5 O at 2.01 to 2.03 Å and 1 N at 2.12 Å. One N lies 0.50 Å from a 6-fold site of O, with 1 O at 1.50 Å, 1 Al at 1.92 Å, 1 Hf at 2.12 Å and 2 La at 2.47 to 2.57 Å. Those two atoms are 2.12 Å apart.", "energy_eV": {"HSE06": -15001.873}, "of_which_Kumagai_Oba_correction_eV": 0.639, "nearest_atoms": ["Hf 0.78 0.19 -0.69", "N -0.78 -0.19 0.69", "O -1.58 0.17 1.91", "Al -1.91 -1.59 1.38", "O 1.14 1.84 0.40", "O -0.47 1.24 -1.90", "O 2.32 0.78 -1.87", "O 2.12 -0.89 0.37", "O 0.49 -1.46 -1.84", "La -1.97 1.92 0.23", "La 0.88 0.15 2.62", "O -0.44 -2.08 2.53", "O -3.35 -0.88 0.30", "O -1.65 -2.99 0.31", "La -2.00 -1.41 -1.93", "O -0.39 2.45 2.58", "La 0.87 -3.07 0.35", "La 3.61 1.75 0.35", "La 0.86 3.38 -1.88", "La 0.82 0.17 -4.13", "La 3.59 -1.42 -1.89"], "next_state_found": {"method": "HSE06", "higher_by_eV": {"HSE06": 0.62}, "net_spin_μB": 2, "structure": "One N lies on a 6-fold site of O, with 1 Al at 1.88 Å, 1 Hf at 2.18 Å and 3 La at 2.67 to 2.89 Å. One Hf lies on a 6-fold site of Al, with 5 O at 1.96 to 2.02 Å and 1 N at 2.18 Å. Those two atoms are 2.18 Å apart. Its largest moments, in μB, are 1.46 on N, 0.13 on O and 0.10 on O."}}, {"method": "HSE06", "charge": 1, "stable_for_fermi_levels_eV": null, "net_spin_μB": 1, "structure": "One Hf lies on a 6-fold site of Al, with 5 O at 2.01 to 2.03 Å and 1 N at 2.08 Å. One N lies on a 6-fold site of O, with 1 Al at 1.88 Å, 1 Hf at 2.08 Å and 3 La at 2.56 to 2.79 Å. Those two atoms are 2.08 Å apart. Its largest moments, in μB, are 0.77 on N.", "energy_eV": {"HSE06": -15000.439}, "of_which_Kumagai_Oba_correction_eV": 0.272}, {"method": "HSE06", "charge": 0, "stable_for_fermi_levels_eV": [1.39, 5.46], "net_spin_μB": 0, "structure": "One Hf lies on a 6-fold site of Al, with 1 N at 1.97 Å and 5 O at 2.03 to 2.09 Å. One N lies on a 6-fold site of O, with 1 Al at 1.87 Å, 1 Hf at 1.97 Å and 3 La at 2.50 to 2.71 Å. Those two atoms are 1.97 Å apart.", "energy_eV": {"HSE06": -14999.084}, "of_which_Kumagai_Oba_correction_eV": 0, "nearest_atoms": ["Hf 0.75 0.31 -0.56", "N -0.75 -0.31 0.56", "Al -1.96 -1.24 1.64", "O 0.53 -1.26 -1.84", "O -0.47 1.43 -1.75", "O 1.10 1.97 0.57", "O 2.13 -0.76 0.49", "O 2.36 0.93 -1.74", "La -1.97 1.87 0.55", "La -1.97 -1.26 -1.64", "O -2.17 0.30 2.77", "O -0.50 -1.87 2.76", "O -3.44 -0.66 0.55", "La 0.74 0.29 2.75", "O -1.77 -2.84 0.56", "La 0.73 -2.83 0.55", "La 0.79 0.32 -3.93", "La 3.53 -1.27 -1.70", "La 0.80 3.52 -1.69", "La 3.56 1.89 0.52", "O -3.14 0.95 -1.63", "O -0.49 2.47 2.68"]}], "search": {"charges_tried": [-2, -1, 0, 1, 2, 3, 4, 5, 6], "r2SCAN_relaxations_in_the_small_cell": 466, "r2SCAN_relaxations_in_the_main_cell": 53, "HSE06_relaxations": 17}, "host_crystal": {"lattice": "relaxed in r²SCAN", "primitive_cell_Å": ["-2.6840 1.5496 4.3700", "-2.6840 -1.5496 -4.3700", "0.0000 -3.0992 4.3700"], "atoms_Å": ["La -2.6840 -1.5496 -1.0925", "La -2.6840 -1.5496 5.4625", "Al 0.0000 0.0000 0.0000", "Al -2.6840 -1.5496 2.1850", "O -2.8458 0.0000 3.2775", "O -2.5221 -3.0992 1.0925", "O -3.9450 -2.4646 3.2775", "O -1.4229 -0.6346 1.0925", "O -1.2610 -2.1842 3.2775", "O -4.1069 -0.9150 1.0925"], "static_permittivity_in_r2SCAN_xx_yy_zz": [25.7, 25.7, 28.8], "supercells": {"small": {"atoms": 80, "nearest_image_Å": 10.7}, "main": {"atoms": 160, "nearest_image_Å": 13.1, "matrix": [[-1, 1, -1], [-1, 1, 3], [3, 1, -1]], "k_point": [0.23, -0.23, -0.25]}, "large": {"atoms": 330, "nearest_image_Å": 16.1}}}, "notes_on_the_results": {"notes_with_values_in_HSE06_unless_they_name_another_method": ["Hf_Al–N_O(+5) was, in r²SCAN, 0.22 eV lower with its parts further apart (0.12 eV with the charge correction), which isn't counted.", "Hf_Al–N_O(+5) was, in r²SCAN, 0.24 eV lower in a cell that had distorted as a whole (0.14 eV with the charge correction), which isn't counted.", "Hf_Al–N_O(+5) moves, in r²SCAN, by -0.27 eV in the large cell, so its energy isn't converged with the size.", "Hf_Al–N_O(+5) has a charge correction of 2.6 eV, so its energy is less sure.", "Hf_Al–N_O(+5) fits a point charge poorly, so its correction may be off by 0.2 eV, by a rough estimate.", "Hf_Al–N_O(+4) has rearranged so that its parts' sites are 4.14 Å apart, against 1.90 Å for the nearest such sites, so its binding and levels aren't those of a plain pair on nearest sites. One on neighbouring sites was 0.06 eV higher.", "Hf_Al–N_O(+4) moves, in r²SCAN, by -0.29 eV in the large cell, so its energy isn't converged with the size.", "N_O(+4) was, in HSE06, 0.27 eV lower in a cell that had distorted as a whole, which isn't counted.", "N_O(+1) has another spin within 0.1 eV, so its spin is undecided."]}, "run_times": ["search of many r²SCAN relaxations, four at a time, in the small cell, 12 runs (80 atoms): 687 to 2,230 s each on 16 vCPUs (AMD EPYC, Intel Xeon).", "r²SCAN relaxation, in the main cell, 58 runs: 46 to 461 s each on 8 vCPUs (AMD EPYC, Intel Xeon).", "HSE06 band edges, in the primitive cell (10 atoms): 12 s on 32 vCPUs (AMD EPYC).", "r²SCAN band edges, in the primitive cell, 2 runs (10 atoms): 6 to 11 s each on 32 vCPUs (AMD EPYC).", "HSE06 relaxation, in the main cell, 18 runs: 6 to 23 s each on one H100.", "r²SCAN relaxation, in the large cell, 6 runs: 5 to 18 s each on one H100.", "PBE0 relaxation, in the main cell, 6 runs: 6 to 12 s each on one H100.", "PBE0 band edges, in the primitive cell (10 atoms): 12 s on 32 vCPUs (AMD EPYC).", "HSE06 band edges, in the primitive cell (10 atoms): 35 s on 16 vCPUs (Intel Xeon).", "PBE0 band edges, in the primitive cell (10 atoms): 26 s on 16 vCPUs (Intel Xeon)."]}